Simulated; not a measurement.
{"formula": "GdIrBN", "space_group": "P4/nmm", "property": "Mössbauer parameters", "of": {"nucleus": "193Ir"}, "method": {"name": "r²SCAN", "program": "dft", "known_error": "These runs use the DFT code's usual PAW data, as the ground state did."}, "notes": ["The hyperfine field rests on the calculated magnetic order, leaves out its orbital and dipolar parts, which can be as large, and isn't given as a value. It has hardly been tested at this nucleus, and may be several times off.", "Spin–orbit coupling is left out, which can move the gradients at and beside Gd and Ir. In our tests it moved some heavy elements' by next to nothing, and Bi's in Bi₂Se₃ by over half.", "The gradients are those of the magnetic state, whose order, uneven filling of the orbitals or slight distortion can give a site a gradient or an asymmetry that the structure's symmetry forbids.", "The remaining notes are on the crystal's structure and ground state.", "r²SCAN can choose the wrong magnetic order in a metal."], "caution": "The crystal's structure or ground state is in some doubt; see the notes after the results.", "structure": {"origin_choice": 2, "cell": {"a": 3.75, "c": 7.486}, "sites": [["Gd", "2c", 0.25, 0.25, 0.3365], ["Ir", "2a", 0.75, 0.25, 0], ["B", "2c", 0.25, 0.25, 0.8464], ["N", "2c", 0.25, 0.25, 0.6461]], "relaxed_in": "r²SCAN", "starting_structure": "a calculated one from the Open Quantum Materials Database"}, "values": {"sites": {"Ir": {"isomer_shift_mm_per_s": 0.79, "quadrupole_splitting_mm_per_s": 6.88, "Vzz_1e21_V_per_m2": 44.6, "asymmetry": 0, "Vzz_axis": "along c", "contact_hyperfine_field_T": null}}}, "ground_state": {"method": "r²SCAN", "program": "dft", "energy_above_hull_meV_per_atom": 0, "magnetic_order": "antiferromagnetic", "kind_of_order_is_decided_in_this_method": false}, "notes_on_the_results": {"notes": ["The parameters are for atoms at rest. Velocities are for the γ ray of 73 keV. The splitting has the sign of eQVzz, for the ground level's tabulated quadrupole moment Q of +751 mb (Stone, IAEA, INDC(NDS)-0833, 2021).", "At Ir the calculation gives a contact hyperfine field of zero.", "By Löwdin's projections in the DFT code, Ir's d orbitals hold 7.89 electrons, and dxy + dx²−y² − (dxz + dyz)/2 − dz² is −0.19, with z along the axis of Vzz. These counts move charge from anions to cations, so they compare only between sites with like neighbours, and to about 0.03 electron. A positive imbalance makes Vzz more positive, but uneven p orbitals, which aren't counted, often outweigh it.", "The isomer shift is against Ir metal, from the density at the nucleus by a straight line that is fitted to the measured shifts of 7 sites. So few sites make the known error itself unsure, and five of them are complex ions, which we calculated in salts of our own choice.", "The remaining notes are on the crystal's structure and ground state.", "The magnetic order is undecided, since the lowest states are too close to rank with confidence."]}, "run_times": {"this_property": ["r²SCAN single point with electric field gradients (16 atoms, 864 k-points, spin-polarised): 2.7 min on 4 vCPUs (Intel Xeon).", "r²SCAN single point with electric field gradients on a coarser k-mesh as a check (16 atoms, 484 k-points, spin-polarised): 3.1 min on 4 vCPUs (Intel Xeon).", "r²SCAN single point (16 atoms, 484 k-points, spin-polarised): 39 s on 16 vCPUs (Intel Xeon).", "Together these used 34 vCPU-minutes."]}}